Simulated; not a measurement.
{"formula": "Mg3Bi2", "space_group": "P-3m1", "property": "point defect", "of": {"defect": "interstitial Bi"}, "method": {"name": "HSE06 supercell at one k-point, with the atoms held where r²SCAN+rVV10 left them after a search in PBEsol, and corrected for its size", "program": "VASP 6.6.1, with our DFT code for the band gap and the permittivities, and pydefect 0.10.1 for the correction"}, "notes": ["Charges from −1 to −3 were calculated, in a supercell of 50 atoms whose images lie 10.9 Å apart. There, at one mean-value k-point, away from Γ, VASP relaxed twelve defect structures with PBEsol, and then, with r²SCAN+rVV10, the best at each charge that the defect held. A relaxation stops, often at its first step in the second functional, once it is predicted to gain under 4 meV more in the first or 8 meV in the second, and that gain is counted. One that runs out of steps may have up to 50 meV left. The size correction (after Kumagai and Oba) uses a static permittivity of 27 to 31 by axis, from our DFT code's perturbation theory with r²SCAN. That functional gives this crystal a direct gap of only 0.47 eV, so the permittivity is a rough one, from a coarse k-mesh that avoids the points of high symmetry.", "Only its likeliest places were calculated, so a lower one may have been missed. Only the nearest neighbours are listed, so longer bonds may be left out.", "The remaining notes are on the crystal's structure and ground state.", "Without spin–orbit coupling, the gap in r²SCAN+rVV10 of a compound of Pb, Bi or Po can be far wider than the real one, as it is in PbTe and Bi₂Te₃.", "With spin–orbit coupling a gap in r²SCAN+rVV10 is usually too narrow, so it needn't be nearer the real one than the gap without."], "caution": "Some of these results are doubtful; see the notes after them.", "values": {"host_band_gap_eV": 0.24, "stable_charges": null, "transition_levels": [{"charges": "0/-1", "above_valence_band_eV": null, "below_conduction_band_eV": null}]}, "structure": {"cell": {"a": 4.647, "c": 7.373}, "sites": [["Mg", "1a", 0, 0, 0], ["Mg", "2d", "1/3", "2/3", 0.3711], ["Bi", "2d", "1/3", "2/3", 0.7773]], "relaxed_in": "r²SCAN+rVV10", "starting_structure": "a calculated one from the Materials Project"}, "ground_state": {"method": "r²SCAN+rVV10", "program": "our DFT code", "energy_above_hull_meV_per_atom": 0, "magnetic_order": "none"}, "notes_on_the_results": {"notes": ["VASP then ran HSE06 on one of the defect's structures and on the perfect cell, with the atoms held. Those are the states that were stable in r²SCAN or might become so, and the hybrid hasn't tested any other charge. The valence-band top is the perfect cell's highest level, moved by r²SCAN's step from its k-point to the true top, and the gap of 0.2 eV is HSE06's by our DFT code. Spin–orbit coupling is left out, and may narrow that gap by up to about 1 eV.", "The study in r²SCAN has these doubts. A separate search, for the crystal's doping limits, found this defect lower, with a formation energy at the valence-band top of 1.50 eV at a charge of +1. So which charges are stable isn't settled, nor is any level or energy that this undercuts. The hybrid ran only on its structures, so a level beside a charge of +1, 0 and −1 isn't settled here either.", "As the Fermi level rises through the gap, the defect's charge seems to go from 0 to −1. (0/−1) is shallow: no supercell had that charge, and a hydrogen-like model with a calculated band mass of 0.2 free-electron masses binds it by under 0.01 eV. No positive state was found to be stable in the gap.", "Counting from the valence-band top, the study from r²SCAN+rVV10's energies, in the same gap, has (0/−1) shallow, under 0.01 eV from the valence-band top by a hydrogen-like model. Not all of that study's levels are settled.", "At a charge of −1, it has 5 Mg at 2.78 to 3.26 Å and 2 Bi at 2.95 to 3.38 Å, and one Bi atom has moved 0.9 Å away from it.", "No run was made at a charge of 0, so a deeper state there isn't ruled out. No run was made at a positive charge, since the search stops where PBEsol shows no level of the defect's own for more holes, so such a state isn't ruled out.", "The remaining notes are on the crystal's structure and ground state.", "Spin–orbit coupling takes the ground state's density of states at the Fermi level from 0.00 to 0.03 per eV per atom."], "on_the_method": {"known_error": "This sort of defect wasn't checked systematically, but donors' levels deeper than 0.1 eV were 0.3 eV from measured ones on average, and anion vacancies' 0.5 eV."}}, "run_times": {"this_property": ["Our DFT code, r²SCAN single point, 2 runs (5 atoms): 4 s (75 k-points) and 11 s (320 k-points) on 4 vCPUs (Intel Xeon).", "Our DFT code, r²SCAN single point with band energies, 4 runs (5 atoms, 240 k-points): from 4 s (bands at 4 k-points) to 10 s (bands at 118 k-points) on 4 vCPUs, summing to 24 s.", "Our DFT code, HSE06 single point with band energies, 4 runs (5 atoms, 144 k-points): from 16 s (bands at 2 k-points) to 49 s (bands at 4 k-points) on 16 vCPUs, summing to 2.3 min.", "Our DFT code, r²SCAN single point with band energies (5 atoms, 196 k-points, bands at 4 k-points): 6 s on 4 vCPUs (Intel Xeon).", "Our DFT code, r²SCAN DFPT permittivity and Born charges with their ground state (5 atoms, 75 k-points): 2.3 min on 4 vCPUs (Intel Xeon).", "Our DFT code, r²SCAN DFPT Γ-point phonons with their ground state (5 atoms, 75 k-points): 4.1 min on 4 vCPUs (Intel Xeon).", "pydefect, finite-size charge corrections, 15 runs: 2 to 3 s each on 4 vCPUs (AMD EPYC), summing to 32 s.", "Its runs, timed or not, include those on the perfect crystal, and the semilocal search for the defect's structures."]}}